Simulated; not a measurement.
{"material": "amorphous ZrO₂", "nominal_atomic_percent": {"O": 66.67, "Zr": 33.33}, "how_its_cells_were_made": "The learned potential PET-MAD-S 1.6 cooled 6 melts of about 99 atoms (starting temperature 3600 to 4200 K) at 80 to 92 K/ps, with its pressure corrected to DFT's, to 45% of their starting temperature, and then to 300 K in a few ps. VASP, in r²SCAN+rVV10 without spin, then relaxed each glass's atoms and volume at 0 K. Springs kept the hot anions from pairing. So fast a quench leaves more disorder than a real glass has, and the composition may really crystallise or unmix.", "cell": "Number 6 of 6. One cell's values scatter about the glass's.", "atoms_in_the_cell": {"O": 66, "Zr": 33}, "structure": {"method": "A learned potential's quench, last relaxed in r²SCAN+rVV10 by our DFT code.", "cubic_cell_side_angstrom": 10.672, "positions_angstrom": {"O": [[10.18, 4.12, 3.54], [8.48, 2.19, 8.75], [7.85, 8.6, 5.11], [2.83, 1.43, 8.03], [8.15, 7.01, 2.91], [5.72, 2.34, 7.75], [7.96, 5.2, 9.95], [5.34, 9.22, 4.81], [1.73, 8.59, 1.28], [0.62, 1.7, 9.57], [10.43, 9.37, 7.64], [2.97, 4.89, 8.22], [1.01, 1.75, 4.39], [2.74, 0.18, 10.26], [4.16, 3.77, 5.19], [4.01, 7.05, 9.79], [4.0, 6.48, 4.3], [1.93, 8.64, 8.99], [8.02, 10.37, 0.13], [4.61, 3.21, 2.57], [2.9, 7.31, 6.64], [6.59, 5.01, 7.75], [0.94, 5.89, 6.28], [10.37, 10.09, 9.99], [9.04, 3.2, 6.13], [7.55, 7.77, 8.11], [5.38, 4.88, 10.1], [0.31, 8.52, 5.34], [6.51, 6.02, 4.95], [9.23, 5.84, 5.43], [6.61, 3.42, 4.93], [5.94, 1.05, 3.68], [2.85, 1.0, 2.43], [0.28, 1.15, 7.06], [5.0, 10.54, 7.13], [2.09, 9.89, 6.75], [1.16, 5.39, 0.03], [5.27, 7.92, 7.27], [10.22, 6.98, 8.49], [0.65, 6.96, 3.06], [10.61, 4.17, 8.4], [8.06, 10.3, 8.0], [7.08, 4.21, 2.33], [9.41, 7.74, 0.24], [3.72, 1.09, 4.93], [2.75, 3.16, 10.22], [9.5, 0.3, 5.14], [7.75, 2.67, 0.44], [10.33, 2.89, 0.82], [6.63, 7.53, 0.01], [5.02, 9.7, 9.76], [6.85, 9.32, 2.64], [1.8, 3.45, 6.33], [8.18, 1.49, 2.6], [7.17, 0.64, 5.82], [9.52, 5.25, 1.32], [2.75, 9.26, 4.21], [1.88, 4.69, 4.19], [1.89, 3.33, 2.09], [9.57, 9.33, 3.07], [2.92, 5.92, 1.68], [5.26, 0.35, 1.39], [5.45, 2.16, 10.32], [5.76, 6.34, 2.33], [0.14, 0.52, 1.41], [4.22, 8.67, 1.96]], "Zr": [[9.64, 7.53, 4.24], [4.28, 10.5, 3.19], [0.96, 7.77, 7.19], [0.9, 5.09, 2.1], [3.81, 9.02, 6.16], [0.09, 4.23, 5.49], [8.91, 1.27, 6.94], [6.79, 9.28, 6.82], [10.03, 5.45, 9.78], [9.12, 8.7, 9.05], [6.75, 3.42, 9.33], [6.39, 9.48, 0.65], [3.34, 5.15, 10.38], [5.42, 1.85, 5.72], [2.68, 2.69, 3.9], [7.55, 6.07, 1.21], [5.94, 6.69, 8.88], [2.76, 7.53, 2.96], [1.71, 3.18, 8.37], [7.61, 4.77, 6.05], [5.38, 4.74, 3.67], [8.96, 3.33, 2.22], [6.28, 7.67, 3.77], [0.8, 0.0, 5.3], [10.48, 9.18, 1.29], [3.2, 8.8, 10.51], [7.91, 10.62, 3.9], [1.25, 10.63, 8.59], [9.38, 1.35, 10.47], [4.51, 0.93, 8.95], [1.69, 1.75, 0.85], [6.11, 2.13, 1.72], [2.91, 5.31, 6.05]]}}, "density": {"method": "The volume that VASP's r²SCAN+rVV10 gave after the learned potential's quench.", "known_error": "It was 4% from the measured density (root mean square) in 45 oxide glasses and dense films.", "g_per_cm3": 5.56}, "thermal_conductivity": {"method": "Calculated by the harmonic theory of Allen and Feldman, in r²SCAN+rVV10 without spin, by our plane-wave PAW DFT code. That relaxed the cell's atoms again at its volume, to 0.003 eV/Å, and found its force constants by perturbation theory, at 500 eV and Γ. They were interpolated to 4×4×4 wavevectors, with the long-ranged forces of the Born charges. A mode's diffusivity sums its couplings to the others by the heat flux, and we gave that sum's delta function a Gaussian's standard deviation of 1.2 meV, which is four spacings of the lower half of the modes. The modes have Bose–Einstein statistics, and the structure is frozen at every temperature. Anharmonicity, the long free paths of sound waves, any electrons' heat and a film's interfaces are left out.", "known_error": "It usually reads low, and it failed its check on films. For about 55 bulk oxide glasses at room temperature, it gave a median 0.8 of the measured value, and 0.65 to 1.1 for eight in ten. About a quarter of those were measured as diffusivities, which we multiplied by our own heat capacities. For 19 oxide and nitride films the median was 0.8 too, but that range was 0.5 to 1.6, and it predicted the changes between one laboratory's films no better than assuming none. In–Zn and In–Ga–Zn oxides read 0.45 to 0.75, and no oxide of Hf or Zr could be checked. Other temperatures are nearly unchecked, and the cold values can be much lower still, as Si₃N₄'s was at 100 K.", "at_300_k_w_per_m_k": 1.1, "along_x_y_and_z_at_300_k_w_per_m_k": [1.14, 1.11, 1.04], "by_temperature_w_per_m_k": {"100 K": 0.516, "150 K": 0.745, "200 K": 0.907, "250 K": 1.02, "300 K": 1.1, "400 K": 1.19, "500 K": 1.24, "600 K": 1.27}}, "dielectric_response": {"method": "Perturbation theory in r²SCAN+rVV10 by our DFT code, on a shifted 2×2×2 mesh, with the ions' part from the harmonic modes at Γ. One soft mode can dominate that part in a cell.", "known_error": "These weren't themselves checked against measurements. In 356 oxide cells both constants were a median 2% above those of a method in VASP, whose static constant erred by about 25% against measured oxides. That one was 1.6 to 1.8 times too high for five of nine films with much La or Zr, and only 0.4 to 0.6 of the four highest measured constants, those of Nb₂O₅, SrTa₂O₆, LaLuO₃ and a bismuth borate.", "electronic_dielectric_constant": 4.8, "static_dielectric_constant": 23.8, "mean_born_charges_e": {"O": -2.61, "Zr": 5.22}}, "run_times": ["r²SCAN+rVV10 relaxation, perturbation theory with a field and Allen–Feldman sums in our DFT code (99 atoms): 613 s on 16 vCPUs (AMD EPYC)."]}